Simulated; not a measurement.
{"formula": "ZrW2O8", "space_group": "P2_13", "property": "the elastic constants, and the bulk, shear and Young's moduli", "method": {"name": "small strains, starting from the crystal as relaxed in vdW-DF3-opt2", "program": "VASP 6.6.1", "run_in": "vdW-DF3-opt2", "as_run": ["VASP strained the relaxed crystal, in vdW-DF3-opt2."], "in_general": "The cell is strained slightly along each independent direction, its atoms are relaxed, and the elastic constants are read from the stresses, in the ground state's own method and magnetic order. The moduli are Hill's means for a dense polycrystal at 0 K. They say how a perfect crystal gives at first, and nothing of when it yields or breaks. Our DFT code, VASP or ABINIT gives the forces and stresses, and our own scripts fit the constants to them. Outside our DFT code they also relax the atoms, and they correct VASP's stress for its cutoff."}, "notes": ["VASP strained the relaxed crystal, in vdW-DF3-opt2."], "structure": {"cell": {"a": 9.232}, "sites": [["Zr", "4a", 0.2516, 0.2516, 0.2516], ["W", "4a", 0.5918, 0.5918, 0.5918], ["W", "4a", 0.8497, 0.8497, 0.8497], ["O", "4a", 0.4837, 0.4837, 0.4837], ["O", "4a", 0.7404, 0.7404, 0.7404], ["O", "12b", 0.0366, 0.8059, 0.817], ["O", "12b", 0.0443, 0.3031, 0.1887]], "relaxed_in": "vdW-DF3-opt2", "starting_structure": "a measured one from the Crystallography Open Database"}, "values": {"bulk_modulus_in_GPa": 95, "shear_modulus_in_GPa": 30, "Young's_modulus_in_GPa": 81}, "notes_on_the_results": {"notes": ["Elastic constants in GPa (atoms relaxed under strains of about 1%): C₁₁ = 147, C₁₂ = 69.2, C₄₄ = 25.3.", "A polycrystal, by Hill's mean: bulk modulus 95.0 GPa, shear modulus 30.0 GPa, Young's modulus 81.4 GPa, Poisson's ratio 0.36."]}, "run_times": {"this_calculation": ["The learned potential PET-OMat, finite-difference Hessian to precondition DFT's relaxation, 3 runs (44 atoms): 16 to 24 s each on 4 vCPUs (AMD EPYC), summing to 63 s.", "VASP, vdW-DF3-opt2 relaxation in a fixed cell for the elastic constants, 3 runs (44 atoms, 32 k-points): from 8.3 min (2 steps) to 85 min (11 steps) on 32 vCPUs, summing to 2.4 h.", "Together these used 76 vCPU-hours."]}}